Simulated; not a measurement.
{"film": "amorphous In–Ga–Zn oxide (In:Ga:Zn = 3:1:1)", "defect": "none", "method": "Plane-wave PAW DFT in VASP 6.6.1, with the potentials In_d, Ga_d_GW, Zn, O and H, at 450 eV, in a periodic amorphous cell of about 72 metal atoms, made self-consistent at the one k-point (¼, ¼, ¼). Each run begins with a rough one in PBEsol, which in a charged cell gives a BRMIX warning, as it starts from neutral atoms. Every run is a single point at a structure that r²SCAN relaxed in our DFT code, in a cell that a learned potential had quenched. r²SCAN and LAK are meta-GGAs, and HSE06 is a screened hybrid. A shift is a core electron's binding energy, as XPS sees it, less its element's mean in the perfect cell. An initial-state shift has no hole, and is that of the depth of r²SCAN's 1s level, for the metals too. A shift with the hole comes from the cost in total energy of taking an electron from one atom's O 1s, In 3d, Ga 2p or Zn 2p shell and out of the cell, while the valence electrons relax, without spin, and the atoms and the other core electrons are held. That cost less the 1s level's depth is set against its mean over eight O, or two atoms of that metal, drawn at random from the perfect cell, and the difference is added to the initial-state shift. So a cell's drawn atoms of one element have the same mean shift in every method, and the methods' agreement on the metals is partly by construction. The crystals were relaxed in r²SCAN in VASP, and then run likewise. In, Ga and Zn count as bonded to O within 2.65, 2.35 and 2.5 Å, and to H within 2.45, 2.2 and 2.25, and H to O within 1.3.", "film's_making": "The film is modelled by 8 cubic, periodic and stoichiometric cells of 168 atoms, with no surface and no hydrogen of their own. A learned potential cooled each from a melt, at 10 K/ps from 1,900 to 700 K, at no pressure. r²SCAN relaxed the cells to zero pressure, though a cube keeps a shear stress of about 1 GPa, and aged them: it put a vacancy (neutral, and +2) or a proton at each O, or a hydride beside each metal atom, relaxed, undid that and relaxed again, and kept any form that was over 0.04 eV lower with no O–O or metal–metal bond. A wider search can still find lower ones. A sputtered or ALD film isn't made so, and its structure may differ.", "known_errors": "An initial-state shift can have the wrong sign beside a defect: in our first 450 or so defects, r²SCAN's hole added 0.4 to 1.0 eV at a hydroxyl, and took 0.3 to 1.0 eV from a metal with trapped electrons, 0.2 ± 0.1 from a hydride's metal and 0.1 ± 0.2 from an O beside a vacancy. Beside a charged defect that was alone, with no free carriers, the shifts would be roughly 0.2 eV higher for each positive charge and lower for each negative one, which can be 100% of them, and that isn't added. The few drawn atoms leave the zero of the shifts with a hole unsure by about 0.04 eV, or 8% of a shift of 0.5 eV. In five defects' cells, a cutoff of 600 eV or four k-points moved r²SCAN's shifts by at most 0.01 eV, or 2% of their mean size. Between gases, such shifts were within about 5% of those of PySCF with all electrons, though each metal had only two or three gases. No larger cell was tried, and no second code has repeated a film.", "lab_check": "Against hydroxyls' measured O 1s shifts in eight crystalline hydroxides and oxyhydroxides, r²SCAN's were 14% (0.16 eV) off on average, mostly too small, which passes our bar of 25%. LAK's and HSE06's were 12% off. In amorphous InGaZnO₄, ZnGa₂O₄ and ZnAl₂O₄, seven separations of O 1s from a metal's line, less the same in that metal's own oxide, were 92% (0.23 eV) off in r²SCAN, which misses that bar, though the sources themselves scatter by 0.1 to 0.3 eV. The shifts of metal–metal bonds in GaSe and InSe had the right sign and were 33% too small, but are too few for a test. No shift at a vacancy or a hydride was checked.", "series": "XPS shifts: perfect cells of amorphous In–Ga–Zn oxide (In:Ga:Zn = 3:1:1)", "cell": {"name": "cell 2", "atoms": "In42 Ga14 Zn14 O98", "side_Å": 12.91, "film's_density_g/cm³": 6.27}, "atoms": [{"line": "In 3d of atom 5", "neighbours": "O at 2.07, 2.10, 2.11, 2.11 and 2.22 Å; nearest metal Ga at 3.18 Å", "initial-state_shift_in_r²SCAN_eV": -0.03, "shift_with_the_hole_eV": {"r²SCAN": -0.05, "LAK": -0.05, "HSE06": -0.04}}, {"line": "In 3d of atom 32", "neighbours": "O at 2.07, 2.08, 2.12, 2.13 and 2.27 Å; nearest metal In at 3.21 Å", "initial-state_shift_in_r²SCAN_eV": -0.16, "shift_with_the_hole_eV": {"r²SCAN": -0.15, "LAK": -0.15, "HSE06": -0.15}}, {"line": "Ga 2p of atom 48", "neighbours": "O at 1.86, 1.87, 1.93, 1.98 and 2.05 Å; nearest metal In at 3.00 Å", "initial-state_shift_in_r²SCAN_eV": -0.26, "shift_with_the_hole_eV": {"r²SCAN": -0.25, "LAK": -0.26, "HSE06": -0.26}}, {"line": "Ga 2p of atom 54", "neighbours": "O at 1.84, 1.87, 1.87, 1.98 and 2.20 Å; nearest metal Ga at 2.96 Å", "initial-state_shift_in_r²SCAN_eV": 0.12, "shift_with_the_hole_eV": {"r²SCAN": 0.11, "LAK": 0.12, "HSE06": 0.12}}, {"line": "Zn 2p of atom 66", "neighbours": "O at 1.98, 2.00, 2.02, 2.08 and 2.11 Å; nearest metal Ga at 2.79 Å", "initial-state_shift_in_r²SCAN_eV": -0.24, "shift_with_the_hole_eV": {"r²SCAN": -0.18, "LAK": -0.15, "HSE06": -0.19}}, {"line": "Zn 2p of atom 68", "neighbours": "O at 1.88, 1.90, 2.05 and 2.07 Å; nearest metal Zn at 2.76 Å", "initial-state_shift_in_r²SCAN_eV": -0.06, "shift_with_the_hole_eV": {"r²SCAN": -0.12, "LAK": -0.15, "HSE06": -0.11}}, {"line": "O 1s of atom 79", "neighbours_(and_how_many_O_each_metal_has)": "In at 2.07 Å (5 O), In at 2.11 Å (5 O), In at 2.12 Å (5 O)", "initial-state_shift_in_r²SCAN_eV": -0.42, "shift_with_the_hole_eV": {"r²SCAN": -0.43, "LAK": -0.42, "HSE06": -0.44}}, {"line": "O 1s of atom 91", "neighbours_(and_how_many_O_each_metal_has)": "Zn at 1.99 Å (4 O), In at 2.14 Å (6 O), In at 2.23 Å (6 O), In at 2.35 Å (6 O)", "initial-state_shift_in_r²SCAN_eV": -0.41, "shift_with_the_hole_eV": {"r²SCAN": -0.45, "LAK": -0.47, "HSE06": -0.48}}, {"line": "O 1s of atom 92", "neighbours_(and_how_many_O_each_metal_has)": "Ga at 1.85 Å (4 O), In at 2.10 Å (5 O), In at 2.19 Å (6 O)", "initial-state_shift_in_r²SCAN_eV": 0.23, "shift_with_the_hole_eV": {"r²SCAN": 0.33, "LAK": 0.35, "HSE06": 0.33}}, {"line": "O 1s of atom 93", "neighbours_(and_how_many_O_each_metal_has)": "Ga at 1.81 Å (4 O), In at 2.07 Å (5 O), In at 2.14 Å (6 O)", "initial-state_shift_in_r²SCAN_eV": 0.18, "shift_with_the_hole_eV": {"r²SCAN": 0.39, "LAK": 0.39, "HSE06": 0.4}}, {"line": "O 1s of atom 113", "neighbours_(and_how_many_O_each_metal_has)": "In at 2.06 Å (6 O), In at 2.15 Å (5 O), In at 2.19 Å (5 O)", "initial-state_shift_in_r²SCAN_eV": -0.45, "shift_with_the_hole_eV": {"r²SCAN": -0.56, "LAK": -0.56, "HSE06": -0.56}}, {"line": "O 1s of atom 116", "neighbours_(and_how_many_O_each_metal_has)": "In at 2.13 Å (5 O), Ga at 2.16 Å (5 O), In at 2.22 Å (5 O), In at 2.27 Å (5 O)", "initial-state_shift_in_r²SCAN_eV": 0.23, "shift_with_the_hole_eV": {"r²SCAN": 0.05, "LAK": 0.05, "HSE06": 0.06}}, {"line": "O 1s of atom 122", "neighbours_(and_how_many_O_each_metal_has)": "Ga at 1.95 Å (5 O), Zn at 2.00 Å (4 O), In at 2.10 Å (5 O), In at 2.35 Å (6 O)", "initial-state_shift_in_r²SCAN_eV": 0.43, "shift_with_the_hole_eV": {"r²SCAN": 0.42, "LAK": 0.4, "HSE06": 0.4}}, {"line": "O 1s of atom 151", "neighbours_(and_how_many_O_each_metal_has)": "Ga at 1.94 Å (4 O), In at 2.07 Å (4 O), In at 2.19 Å (6 O), In at 2.30 Å (6 O)", "initial-state_shift_in_r²SCAN_eV": 0.88, "shift_with_the_hole_eV": {"r²SCAN": 0.94, "LAK": 0.95, "HSE06": 0.98}}], "initial-state_shifts_of_all_its_atoms_in_r²SCAN_eV": {"In": {"atoms": 42, "standard_deviation": 0.28, "least": -0.73, "most": 0.79, "mean_by_neighbours,_where_three_or_more_have_them": {"the 15 with 5 O": 0.1, "the 25 with 6 O": -0.09}}, "Ga": {"atoms": 14, "standard_deviation": 0.14, "least": -0.26, "most": 0.24, "mean_by_neighbours,_where_three_or_more_have_them": {"the 7 with 4 O": 0.03, "the 7 with 5 O": -0.03}}, "Zn": {"atoms": 14, "standard_deviation": 0.21, "least": -0.42, "most": 0.3, "mean_by_neighbours,_where_three_or_more_have_them": {"the 9 with 4 O": 0.03, "the 5 with 5 O": -0.05}}, "O": {"atoms": 98, "standard_deviation": 0.34, "least": -0.92, "most": 0.88, "mean_by_neighbours,_where_three_or_more_have_them": {"the 12 with In2Ga": -0.04, "the 14 with In2GaZn": 0.07, "the 5 with In2Zn": -0.23, "the 6 with In2Zn2": 0.12, "the 7 with In3": -0.45, "the 13 with In3Ga": 0.21, "the 9 with In3Zn": -0.11, "the 14 with In4": -0.01, "the 3 with InGa2": 0.01, "the 3 with InGaZn": -0.1, "the 5 with InGaZn2": 0.17}}}, "mean_binding_energy_of_O_1s_less_a_metal_line's,_less_the_same_in_its_crystalline_oxide_eV": {"In 3d, against In₂O₃": {"r²SCAN": -0.08, "LAK": -0.07, "HSE06": -0.11}, "Ga 2p, against β-Ga₂O₃": {"r²SCAN": -0.43, "LAK": -0.43, "HSE06": -0.4}, "Zn 2p, against ZnO": {"r²SCAN": -0.51, "LAK": -0.47, "HSE06": -0.46}}, "mean_seconds_for_one_hole_on_16_vCPUs,_with_the_last_two_starting_from_r²SCAN's_orbitals": {"the start in PBEsol": 234, "r²SCAN": 357, "LAK": 501, "HSE06": 2329}, "run_times": ["r²SCAN ground state, with core levels and field gradients, in VASP (168 atoms): 664 s on 16 vCPUs (AMD EPYC).", "single points with a core hole in r²SCAN, then LAK, then HSE06, in VASP, 14 runs (168 atoms): 2,232 to 5,205 s each on 16 vCPUs (AMD EPYC, Intel Xeon).", "LAK ground state, with core levels and field gradients, in VASP (168 atoms): 1,365 s on 16 vCPUs (AMD EPYC).", "HSE06 ground state, with core levels and field gradients, in VASP (168 atoms): 3,330 s on 16 vCPUs (Intel Xeon)."]}